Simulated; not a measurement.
{"formula": "NiO", "space_group": "Fm-3m", "property": "the electronic and static permittivities, Born charges and optical vibrations at Γ", "method": {"name": "the dielectric response, starting from the crystal as relaxed in r²SCAN+rVV10", "program": "our DFT code", "run_in": "PBEsol+U", "as_run": ["Perturbation theory here doesn't take r²SCAN+rVV10 with spin, so the crystal was relaxed again in PBEsol+U, with a U of 6.2 eV on Ni. Its cell is then 2.2% larger, and its gap on the k-mesh is 3.10 eV."], "in_general": "Perturbation theory gives the electronic permittivity and Born charges, without dispersion corrections. Where it can't take the ground state's functional, the crystal is relaxed in another. Harmonic vibrations give the ions' part. Against measurements, r²SCAN's electronic permittivity was typically 5% off (HSE06's 2%), at worst 31% high or 66% low, and the top frequency 3%. Across 120 crystals, r²SCAN's static permittivity was typically 4% off below 20, and 21% above. Our DFT code gives the electrons' response and force constants. A repeat uses VASP. Our own scripts take slopes where VASP gives only forces or Berry phases, impose symmetry and sum rules, find the modes, and apply Gonze and Lee's formulas.", "caveats": ["In our tests on other crystals, without a U, PBEsol's electronic permittivity was typically 10% above measurement, and more at narrow gaps."]}, "notes": ["Our DFT code calculated the response to a field and the vibrations at Γ by perturbation theory in PBEsol+U, for the relaxed crystal, in its magnetic order and averaged over that order's domains."], "structure": {"cell": {"a": 4.15}, "sites": [["Ni", "4a", 0, 0, 0], ["O", "4b", 0.5, 0.5, 0.5]], "relaxed_in": "r²SCAN+rVV10", "starting_structure": "a measured one from the Crystallography Open Database"}, "values": {"electronic_permittivity": 5.8, "static_permittivity": 12.7, "refractive_index": 2.407, "birefringence": 0, "lowest_optical_vibration_at_Γ_in_cm⁻¹": 384, "highest_vibration_at_Γ_without_the_longitudinal_shift_in_cm⁻¹": 384, "highest_vibration_at_Γ_with_the_longitudinal_shift_in_cm⁻¹": 569}, "notes_on_the_results": {"notes": ["Perturbation theory here doesn't take r²SCAN+rVV10 with spin, so the crystal was relaxed again in PBEsol+U, with a U of 6.2 eV on Ni. Its cell is then 2.2% larger, and its gap on the k-mesh is 3.10 eV. In our tests on other crystals, without a U, PBEsol's electronic permittivity was typically 10% above measurement, and more at narrow gaps.", "Electronic permittivity ε∞, with the ions held: 5.80. Well below the gap and above the vibrations, the mean gives a refractive index of 2.407.", "Born charges in e, as means over directions: Ni +2.19, O −2.19.", "Static permittivity, with the ions free and the cell held: 12.7. The ions' part comes from the vibration at 384 cm⁻¹, whose kinetic energy is 79% O and 21% Ni.", "Optical vibrations at Γ, without the longitudinal shift, in cm⁻¹: 384* (×3). Those marked * are infrared-active. With the field that a long polar wave brings, the highest frequency in any direction is 569 cm⁻¹."]}, "run_times": {"this_calculation": ["Our DFT code, PBEsol+U single point, 2 runs (4 atoms, spin-polarised): 4 s (256 k-points) and 6 s (1,323 k-points) on 4 vCPUs (Intel Xeon).", "Our DFT code, PBEsol+U relaxation (4 atoms, 256 k-points, spin-polarised, 5 steps): 6 s on 4 vCPUs (Intel Xeon).", "Our DFT code, PBEsol+U single point with band energies, 2 runs (4 atoms, 1,323 k-points, spin-polarised): 4 s (bands at 24 k-points) and 9 s (bands at 155 k-points) on 4 vCPUs (Intel Xeon).", "Our DFT code, PBEsol+U DFPT Γ-point phonons, permittivity and Born charges with their ground state (4 atoms, 256 k-points, 256-point k-mesh for the field's response in a reduced basis, spin-polarised): 69 s on 4 vCPUs (Intel Xeon).", "Together these used 6.5 vCPU-minutes."]}}